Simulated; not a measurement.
{"formula": "SrPdO3", "space_group": "Cmcm", "property": "elastic stiffness", "method": {"name": "r²SCAN, from the stresses under strains of about 1% with the atoms relaxed, at 0 K", "program": "dft", "known_error": "In our tests of r²SCAN on semiconductors and insulators without moments, the bulk modulus was typically 6% from the measured one (167 crystals), and the shear modulus 4%, mostly too high (57)."}, "notes": ["The constants are the independent ones, in Voigt's notation, with x along a and y in the plane of a and b.", "The first three moduli are a polycrystal's, as Hill's means of Reuss's and Voigt's bounds, and they give the sound speeds and the Debye temperature. The hydrostatic bulk modulus is a single crystal's, in the limit of zero pressure. The minimum conductivity is Cahill's estimate of what vibrations alone would carry in the same solid fully disordered, at high temperature, and isn't the crystal's.", "An elastically stable crystal can still have unstable vibrations."], "caution": "The crystal's structure or ground state is in some doubt; see the notes after the results.", "structure": {"cell": {"a": 3.167, "b": 10.214, "c": 7.582}, "sites": [["Sr", "4c", 0, 0.2497, 0.25], ["Pd", "4a", 0, 0, 0], ["O", "4c", 0, 0.9318, 0.25], ["O", "8f", 0, 0.3771, 0.5431]], "relaxed_in": "r²SCAN", "starting_structure": "a calculated one from the Open Quantum Materials Database"}, "values": {"bulk_modulus_GPa": 152, "shear_modulus_GPa": 77.2, "young_modulus_GPa": 198, "poisson_ratio": 0.28, "elastically_stable": true, "elastic_constants_GPa": {"C11": 312, "C12": 90.2, "C13": 67.6, "C22": 201, "C23": 128, "C33": 297, "C44": 78.7, "C55": 62.9, "C66": 85.8}, "density_g_per_cm3": 6.56, "hydrostatic_bulk_modulus_GPa": 151, "bulk_modulus_bounds_GPa": [151, 154], "shear_modulus_bounds_GPa": [74.0, 80.4], "universal_anisotropy_index": 0.45, "bulk_over_shear_modulus": 1.97, "young_moduli_along_x_y_z_GPa": [272, 133, 215], "linear_compressibilities_along_x_y_z_per_TPa": [1.97, 3.09, 1.58], "longitudinal_sound_speed_km_per_s": 6.24, "transverse_sound_speed_km_per_s": 3.43, "mean_sound_speed_km_per_s": 3.83, "debye_temperature_K": 494, "minimum_lattice_thermal_conductivity_W_per_m_K": 1.4}, "ground_state": {"method": "r²SCAN", "program": "dft", "energy_above_hull_meV_per_atom": 23, "magnetic_order": "none"}, "notes_on_the_results": {"notes": ["The remaining notes are on the crystal's structure and ground state.", "Another structure of this formula, one from OQMD in space group C222_1, lies 14 meV per atom below the crystal.", "In our tests on compounds of Rh, Ir, Pd, Pt or Au with oxygen or a halogen, so narrow a gap in r²SCAN was typically 45 to 65% narrower than HSE06's, which may itself be too wide."]}, "run_times": {"this_property": ["r²SCAN relaxation in a fixed cell for the elastic constants, 7 runs (10 atoms, 432 k-points): from 8 s (1 step) to 23 s (4 steps) on 16 vCPUs (Intel Xeon), summing to 2.1 min."]}}